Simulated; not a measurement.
{"formula": "Ca3Ga9Al2", "space_group": "Immm", "property": "electric field gradients and quadrupole couplings", "method": {"name": "r²SCAN", "program": "dft", "known_error": "In our tests on 74 crystals, 83 quadrupole couplings of various elements lay typically 10% from the measured ones, and within 25% four times in five, though small ones can be far off."}, "notes": ["The gradients are for atoms at rest. Vzz is the tensor's principal value of largest size. A coupling is the size of eQVzz/h, for the isotope's tabulated quadrupole moment Q (Stone, IAEA, INDC(NDS)-0833, 2021). A site's number counts its element's sites in the structure's order."], "caution": "Some of these results are doubtful; see the notes after them.", "values": {"sites": {"Ca1": {"Vzz_1e21_V_per_m2": 0.6, "asymmetry": 0.54, "isotope": "43Ca", "quadrupole_coupling_size_MHz": 0.595, "highest_NQR_line_MHz": 0.124}, "Ca2": {"Vzz_1e21_V_per_m2": 0.74, "asymmetry": 0.4, "isotope": "43Ca", "quadrupole_coupling_size_MHz": 0.73, "highest_NQR_line_MHz": 0.154}, "Ga1": {"Vzz_1e21_V_per_m2": 3.36, "asymmetry": 0.18, "isotope": "69Ga", "quadrupole_coupling_size_MHz": 13.9, "highest_NQR_line_MHz": 6.99}, "Ga2": {"Vzz_1e21_V_per_m2": 3.85, "asymmetry": 0.54, "isotope": "69Ga", "quadrupole_coupling_size_MHz": 15.9, "highest_NQR_line_MHz": 8.34}, "Ga3": {"Vzz_1e21_V_per_m2": 0.86, "asymmetry": 0.51, "isotope": "69Ga", "quadrupole_coupling_size_MHz": 3.54, "highest_NQR_line_MHz": 1.85}, "Al": {"Vzz_1e21_V_per_m2": -0.89, "asymmetry": 0.81, "Vzz_axis": "along b", "isotope": "27Al", "quadrupole_coupling_size_MHz": 3.16, "highest_NQR_line_MHz": 0.862}}}, "structure": {"cell": {"a": 4.215, "b": 10.045, "c": 12.875}, "sites": [["Ca", "2a", 0, 0, 0], ["Ca", "4i", 0, 0, 0.3139], ["Ga", "2d", 0.5, 0, 0.5], ["Ga", "8l", 0, 0.276, 0.1443], ["Ga", "8l", 0, 0.3736, 0.3377], ["Al", "4h", 0, 0.2134, 0.5]], "relaxed_in": "r²SCAN", "starting_structure": "a calculated one from the Alexandria database"}, "ground_state": {"method": "r²SCAN", "program": "dft", "energy_above_hull_meV_per_atom": 53, "magnetic_order": "none"}, "notes_on_the_results": {"notes": ["At Al, a coarser mesh of k-points changes the gradient by 6%.", "By Löwdin's projections, Al's p orbital along the axis of Vzz holds 0.74 electrons, and the two across it 0.64 each on average. These counts move charge from anions to cations, so they compare only between sites with like neighbours, and to about 0.03 electron. In our tests an imbalance of under 0.2 electron followed the gradient poorly.", "At Ca1, Ca2, Ga1, Ga2 and Ga3, a coarser mesh of k-points may change the gradient by up to a quarter, or by 0.04 × 10²¹ V/m² where it is small.", "Where the asymmetry is near 1, Vzz's sign and axis say little."]}, "run_times": {"this_property": ["r²SCAN single point with electric field gradients, 2 runs (14 atoms): 10 s (324 k-points) and 17 s (675 k-points) on 16 vCPUs (AMD EPYC).", "r²SCAN single point (14 atoms, 324 k-points): 17 s on 16 vCPUs (AMD EPYC).", "Together these used 12 vCPU-minutes."]}}